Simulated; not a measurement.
{"formula": "Y6Ni2S", "space_group": "P2_1/c", "property": "orbital make-up of the electronic states", "method": {"name": "r²SCAN, with Löwdin's projections of the states", "program": "our DFT code", "known_error": "In our tests on 61 crystals, our DFT code and VASP agreed within 0.05 eV on a centre and 1 point on a share nine times in ten, but another choice of orbitals often changes a share by 10 to 60% of itself, and typically moves a centre by 0.1 eV, or by 0.3 for an early metal's d and 0.7 for a metal's p."}, "notes": ["Our DFT code projects the states on free atoms' orbitals, made orthogonal by Löwdin's method, and our own script averages over energy, so counts and shares are approximate.", "A shell's centre is the mean energy of the middle 80% of its filled states, over all its element's atoms, and its marks are the means around their 10% and 90% points. Its count includes its share of the bonds, so a formally empty shell has one too.", "Energies are from the Fermi level, and states are counted down to −12 eV, or −17 for Y 4d and S 3p. A shell may have gaps between its marks, so its centre is a mean and needn't be a level. Weight in a distant band can pull a mark far out, and the centre too.", "Densities of states are of both spins, and are converged to about 5%, except beside narrow peaks and in dips. Those at the Fermi level are averaged over about 0.1 eV, so beside a steep edge they take in its tail.", "The rest of the states lies in shells that aren't named, such as most elements' outer s, or in no orbital, as between the atoms. Most metals' empty p shells aren't projected on, so their neighbours' counts and shares take in part of that weight.", "The d shell of Y is wide enough to take in part of the neighbours' states, so its weight in the filled states and at the Fermi level can be too high."], "caution": "The crystal's structure or ground state is in some doubt; see the notes after the results.", "values": {"filled_shells": {"Y 4d": {"electrons_per_atom": 2.1, "centre_eV": -1.46, "lower_mark_eV": -4.3, "upper_mark_eV": -0.2}, "Ni 3d": {"electrons_per_atom": 8.9, "centre_eV": -1.86, "lower_mark_eV": -2.2, "upper_mark_eV": -1.4}, "S 3p": {"electrons_per_atom": 4.6, "centre_eV": -5.07, "lower_mark_eV": -5.4, "upper_mark_eV": -3.2}}, "states_at_the_fermi_level_per_eV_per_atom": 0.86, "mean_states_per_eV_per_atom_in_ranges_from_the_fermi_level": {"−1.5 to 0 eV": 0.8, "−0.3 to 0 eV": 0.95, "0 to 0.3 eV": 0.79, "0 to 1.5 eV": 0.9}, "shares_at_the_fermi_level_percent": {"Y 4d": 73, "Ni 3d": 9, "S 3p": 1, "the rest": 17}, "states_at_the_fermi_level_per_eV_per_atom_of_its_element": {"Y 4d": 0.95, "Ni 3d": 0.37, "S 3p": 0.051}}, "structure": {"cell": {"a": 6.476, "b": 7.038, "c": 11.697, "beta": 121.06}, "sites": [["Y", "4e", 0.0989, 0.0503, 0.2529], ["Y", "4e", 0.2559, 0.6677, 0.0749], ["Y", "4e", 0.4108, 0.1833, 0.0735], ["Ni", "4e", 0.3177, 0.1109, 0.7657], ["S", "2a", 0, 0, 0]], "relaxed_in": "r²SCAN", "starting_structure": "a calculated one from the Alexandria database"}, "ground_state": {"method": "r²SCAN", "program": "our DFT code", "energy_above_hull_meV_per_atom": 48, "magnetic_order": "ferromagnetic", "kind_of_order_is_decided_in_this_method": false}, "notes_on_the_results": {"notes": ["Within 1.5 eV of the Fermi level the density of states, per eV and atom and averaged over about 0.1 eV, is highest (1.06) at +1.20 eV. Within 1.5 eV of the Fermi level it is lowest (0.63) at −0.75 eV.", "The remaining notes are on the crystal's structure and ground state.", "The magnetic order is undecided, since a rougher run with opposed spins, which are slight within the atomic spheres, ended near or below parallel spins and wasn't followed up. DFT often gives a metal weak moments that the real one lacks, so this one's may not be real."]}, "run_times": {"this_property": ["Our DFT code, r²SCAN single point with density of states, 2 runs (18 atoms, 120 k-points, 700-point k-mesh for the density of states, spin-polarised): 4.8 to 8.2 min each on 16 vCPUs (Intel Xeon)."]}}